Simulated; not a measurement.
{"material": "amorphous SiO₂/largely crystalline HfO₂ with an oxide layer of 75% Ta and 25% Ce", "family": "dipole layers between amorphous silica and largely crystalline hafnia", "design": {"dopant": "Ce", "codopant": "Ta", "share": 75}, "added_cations_1e14_per_cm2": {"Ce": 1.81, "Ta": 5.44}, "method": "Learned potentials made this structure. NEP89 quenched the two films, and PET-MAD relaxed them, and then, with every mass set to 25 u, melted the middle of the stack at 5000 K, held it at 3200 K for 4.5 ps, cooled it to 1400 K in 9 ps and then to 100 K, and relaxed it. r²SCAN at 500 eV (PAW, Γ point, dipole correction) then relaxed it for up to 12 steps, towards 0.12 eV/Å. Atoms tagged 0 stayed where the potentials put them, and those tagged 2 moved as one body. The undoped stacks' and crystalline oxides' values were calculated beforehand in the DFT code, with the same PAW files. A threshold shift is the vacuum step of a blank, which is the same stack with a layer of HfO₂, less this stack's.", "check_against_measurements": "This method missed its check: for six elements, differences between mean shifts were 0.32 V off, where 0.25 was allowed and predicting no change gives 0.44. That supports a large change's direction, and not its size. The other quantities are unchecked. No measured shift was compared for Ce.", "limits": "There is no silicon channel, gate metal or fixed charge, and the layer was put at the interface by hand. The potentials have no explicit long-range electrostatics. PET-MAD's energies favour large dipoles more than r²SCAN's do, so it probably exaggerates differences between layers. The slab's free faces can set its gap. The melt's height is fixed by an assumed volume for each oxide, which the added thickness mostly repeats.", "note": "This is one small glass. Its step scatters from glass to glass by 0.6 to 1.2 V, depending on the layer, so only the mean of many is a prediction. A state's shares are as the DFT code divides it among the atoms, and another division would give other shares.", "zero_of_the_shifts": "The blank only adds HfO₂ to HfO₂, which should shift nothing, yet its vacuum step lies 0.26 ± 0.05 V from that of the stack with no layer, for an unknown cause. So the zero of these shifts is unsure by about that much, and those from the blank were mostly more negative than the measured ones.", "threshold_shift_of_all_cells_V": {"mean": -0.377, "standard_error": 0.063, "cells": 125, "mean_from_the_stack_with_no_layer": -0.113}, "r2SCAN": {"vacuum_step_hafnia_less_silica_eV": -1.271, "slab_gap_eV": 1.198, "highest_filled_state_shares": {"O": 0.94, "Si": 0.0, "Hf": 0.05, "Ta": 0.01, "Ce": 0.0}, "lowest_empty_state_shares": {"O": 0.04, "Si": 0.0, "Hf": 0.0, "Ta": 0.0, "Ce": 0.95}, "threshold_shift_V": 0.503, "largest_force_left_eV_per_angstrom": 0.085, "dopants": {"Ce": {"effective_coordination_number": 4.07, "oxygen_bond_angstrom": 2.18, "share_of_its_oxygens_on_Si": 0.38, "share_of_its_oxygens_on_Hf": 0.25}, "Ta": {"effective_coordination_number": 5.44, "oxygen_bond_angstrom": 1.976, "share_of_its_oxygens_on_Si": 0.25, "share_of_its_oxygens_on_Hf": 0.61}}, "Si_O_Si_bridges": 41, "oxygens_on_one_Si": 14, "O_O_bonds": 0}, "structure_from_the_learned_potentials": {"cell_angstrom": [10.5, 10.5, 30.0], "elements": "O Si Si O O Si Si O O Si O O O O O O Si Si O O O O O Si O O O O O Si O O Si Si Si O O O O O Si O Si O O Si O Si O O O O O O Si Si Si O Si O Si O O O O O Si Si Si O O O O O Hf O O O O O Hf O Hf O Hf O O O O Hf O O O O O Hf O Hf Hf O Hf O O Hf Hf O O O O Hf O O Hf O O Hf Hf O Hf Hf O Hf Hf O O O Hf O O O O Hf O Hf O O Hf Hf O O O O O O O Ta O Ta O O O O O Ce O O O Ta Ta O Ta O Ta Ce O O O O O O O", "tags": "100010010110110111110011000011111010011100101100100110011100101100100111222212212121221211222221122221211212112212211212111111212112211222111111111111111111111111111111111", "positions_angstrom": [[0.656, 5.253, 9.505], [0.858, 0.258, 6.749], [0.683, 7.931, 6.401], [0.767, 7.976, 8.031], [9.911, 9.758, 9.788], [5.648, 7.048, 6.656], [1.409, 3.101, 6.814], [6.026, 5.089, 12.234], [6.904, 7.275, 5.603], [2.497, 4.25, 14.117], [6.569, 0.878, 13.922], [8.52, 2.298, 8.276], [4.535, 2.996, 12.116], [1.19, 0.453, 13.872], [2.857, 6.079, 8.121], [8.665, 9.078, 15.243], [6.346, 6.615, 12.641], [5.302, 3.975, 13.151], [9.833, 6.247, 11.546], [1.87, 8.9, 10.368], [10.346, 3.455, 6.556], [1.143, 9.414, 5.867], [1.928, 3.096, 15.071], [8.964, 0.049, 10.863], [4.306, 6.373, 6.0], [8.108, 4.556, 7.055], [7.948, 8.412, 7.688], [8.141, 2.042, 5.803], [2.856, 8.626, 16.272], [8.093, 2.858, 9.726], [7.846, 6.858, 13.16], [0.905, 9.964, 19.009], [6.346, 9.102, 11.171], [8.178, 8.204, 6.067], [5.436, 10.285, 13.858], [1.36, 10.481, 8.272], [1.685, 6.778, 5.873], [2.541, 1.614, 11.235], [6.132, 9.534, 9.632], [9.139, 8.668, 17.606], [8.206, 0.493, 6.357], [6.148, 6.028, 7.804], [9.458, 6.877, 13.013], [6.993, 0.261, 7.452], [9.979, 5.768, 14.131], [9.905, 8.547, 16.201], [1.627, 2.932, 8.401], [8.802, 3.104, 6.88], [9.85, 0.429, 12.168], [5.395, 8.51, 7.385], [6.852, 3.969, 9.306], [9.188, 3.798, 10.5], [6.135, 7.513, 11.305], [9.749, 0.4, 6.871], [2.838, 5.842, 6.527], [3.03, 3.124, 11.483], [9.686, 5.338, 10.219], [7.864, 9.518, 11.501], [6.639, 9.308, 8.12], [1.596, 1.596, 6.181], [0.428, 5.734, 15.442], [2.412, 4.269, 6.241], [5.273, 9.773, 12.246], [6.383, 3.426, 14.168], [9.667, 7.594, 5.878], [8.064, 9.692, 5.362], [2.067, 4.626, 9.02], [0.899, 9.18, 9.122], [7.376, 5.182, 8.372], [8.544, 5.968, 9.226], [10.053, 8.382, 13.244], [3.048, 4.158, 10.209], [4.664, 6.537, 22.827], [4.334, 8.287, 24.638], [3.185, 10.037, 24.212], [7.142, 4.787, 24.591], [8.537, 4.778, 20.887], [9.587, 8.29, 24.635], [7.185, 10.04, 22.632], [1.972, 5.673, 14.801], [0.521, 1.287, 23.105], [0.407, 4.542, 16.563], [5.778, 4.786, 23.113], [6.67, 9.364, 18.597], [3.188, 3.037, 24.209], [1.89, 4.792, 24.588], [6.576, 1.251, 20.802], [7.191, 6.531, 22.63], [5.95, 4.757, 20.984], [7.329, 9.907, 20.438], [4.661, 3.037, 22.819], [4.66, 10.04, 22.827], [9.912, 6.541, 22.822], [1.889, 1.287, 24.578], [9.586, 4.792, 24.638], [2.406, 10.17, 20.503], [5.817, 9.211, 15.017], [8.441, 6.538, 24.215], [5.776, 1.289, 23.116], [9.584, 1.283, 24.633], [8.439, 3.038, 24.22], [6.584, 3.908, 18.668], [1.936, 3.041, 22.625], [2.537, 2.812, 20.58], [7.149, 2.127, 15.379], [7.191, 3.038, 22.633], [0.786, 1.401, 20.944], [9.912, 3.041, 22.829], [6.017, 6.45, 19.026], [6.997, 8.721, 16.635], [9.906, 10.037, 22.817], [7.145, 8.287, 24.584], [10.021, 4.748, 19.479], [1.936, 10.034, 22.624], [1.94, 6.537, 22.625], [7.231, 3.147, 20.459], [2.142, 6.536, 20.445], [4.33, 1.292, 24.637], [7.343, 6.398, 20.531], [3.188, 6.536, 24.213], [7.408, 6.846, 16.28], [4.812, 8.177, 19.129], [4.614, 4.765, 18.893], [5.994, 8.292, 20.922], [3.249, 4.733, 20.461], [0.852, 8.319, 21.034], [0.527, 4.791, 23.11], [3.942, 0.381, 14.15], [1.892, 8.289, 24.582], [3.265, 3.551, 17.513], [2.795, 1.084, 16.527], [8.439, 10.037, 24.214], [7.142, 1.292, 24.592], [10.133, 8.439, 19.424], [8.53, 8.093, 20.552], [4.332, 4.783, 24.632], [0.525, 8.291, 23.107], [5.774, 8.288, 23.113], [0.544, 6.605, 19.12], [3.472, 6.558, 18.774], [3.303, 8.348, 20.531], [0.758, 4.915, 21.035], [9.056, 2.694, 19.5], [4.126, 10.238, 18.866], [5.152, 8.028, 17.117], [9.865, 10.331, 13.99], [7.924, 3.825, 16.307], [2.447, 10.064, 15.232], [4.096, 4.55, 14.142], [0.466, 9.693, 15.737], [0.928, 3.4, 18.914], [2.615, 8.813, 13.682], [3.419, 1.191, 21.251], [2.507, 10.119, 12.036], [5.264, 5.251, 16.856], [2.096, 3.911, 12.594], [8.493, 5.849, 18.598], [7.179, 5.216, 17.258], [10.485, 1.334, 19.143], [9.1, 0.042, 19.676], [4.154, 1.421, 17.983], [4.497, 2.655, 19.416], [1.559, 2.92, 16.962], [4.202, 6.936, 15.556], [2.243, 1.491, 18.941], [0.127, 1.628, 17.254], [0.17, 7.142, 16.173], [8.955, 1.224, 14.835], [5.263, 6.978, 13.779], [5.716, 1.511, 16.849], [8.08, 1.413, 10.505]]}, "structure_after_r2SCAN": {"cell_angstrom": [10.5, 10.5, 30.0], "elements": "O Si Si O O Si Si O O Si O O O O O O Si Si O O O O O Si O O O O O Si O O Si Si Si O O O O O Si O Si O O Si O Si O O O O O O Si Si Si O Si O Si O O O O O Si Si Si O O O O O Hf O O O O O Hf O Hf O Hf O O O O Hf O O O O O Hf O Hf Hf O Hf O O Hf Hf O O O O Hf O O Hf O O Hf Hf O Hf Hf O Hf Hf O O O Hf O O O O Hf O Hf O O Hf Hf O O O O O O O Ta O Ta O O O O O Ce O O O Ta Ta O Ta O Ta Ce O O O O O O O", "tags": "100010010110110111110011000011111010011100101100100110011100101100100111222212212121221211222221122221211212112212211212111111212112211222111111111111111111111111111111111", "positions_angstrom": [[0.705, 5.212, 9.453], [0.858, 0.258, 6.749], [0.683, 7.931, 6.401], [0.767, 7.976, 8.031], [9.932, 9.756, 9.758], [5.648, 7.048, 6.656], [1.409, 3.101, 6.814], [6.31, 5.055, 12.115], [6.904, 7.275, 5.603], [2.782, 4.186, 13.948], [6.83, 0.835, 13.774], [8.52, 2.298, 8.276], [4.807, 2.981, 11.92], [1.471, 0.357, 13.696], [2.857, 6.079, 8.121], [8.967, 9.018, 15.13], [6.584, 6.573, 12.568], [5.579, 3.916, 12.996], [9.968, 6.244, 11.451], [1.906, 8.914, 10.346], [10.346, 3.455, 6.556], [1.143, 9.414, 5.867], [2.244, 3.016, 14.898], [9.038, 0.085, 10.84], [4.306, 6.373, 6.0], [8.108, 4.556, 7.055], [7.948, 8.412, 7.688], [8.141, 2.042, 5.803], [3.183, 8.553, 16.13], [8.102, 2.868, 9.723], [8.062, 6.857, 13.121], [1.306, 9.844, 18.845], [6.503, 9.059, 11.14], [8.178, 8.204, 6.067], [5.679, 10.259, 13.79], [1.36, 10.481, 8.272], [1.685, 6.778, 5.873], [2.828, 1.549, 11.095], [6.181, 9.532, 9.639], [9.472, 8.575, 17.485], [8.206, 0.493, 6.357], [6.148, 6.028, 7.804], [9.668, 6.856, 12.925], [6.993, 0.261, 7.452], [10.227, 5.732, 14.01], [10.214, 8.484, 16.073], [1.627, 2.932, 8.401], [8.802, 3.104, 6.88], [9.977, 0.473, 12.1], [5.395, 8.51, 7.385], [6.852, 3.969, 9.306], [9.215, 3.801, 10.474], [6.341, 7.468, 11.235], [9.749, 0.4, 6.871], [2.838, 5.842, 6.527], [3.284, 3.075, 11.32], [9.738, 5.321, 10.154], [7.991, 9.517, 11.492], [6.639, 9.308, 8.12], [1.596, 1.596, 6.181], [0.719, 5.675, 15.286], [2.412, 4.269, 6.241], [5.436, 9.71, 12.206], [6.669, 3.356, 13.992], [9.667, 7.594, 5.878], [8.064, 9.692, 5.362], [2.121, 4.605, 8.976], [0.899, 9.18, 9.122], [7.376, 5.182, 8.372], [8.569, 5.959, 9.2], [10.29, 8.353, 13.117], [3.207, 4.124, 10.065], [5.087, 6.424, 22.665], [4.757, 8.174, 24.476], [3.608, 9.924, 24.05], [7.566, 4.674, 24.429], [8.948, 4.678, 20.721], [10.01, 8.177, 24.473], [7.608, 9.928, 22.47], [2.246, 5.605, 14.621], [0.945, 1.174, 22.943], [0.74, 4.487, 16.413], [6.201, 4.674, 22.951], [7.034, 9.28, 18.458], [3.611, 2.924, 24.047], [2.314, 4.68, 24.426], [7.0, 1.147, 20.643], [7.614, 6.418, 22.468], [6.36, 4.648, 20.809], [7.744, 9.805, 20.288], [5.084, 2.924, 22.657], [5.083, 9.927, 22.665], [10.336, 6.428, 22.66], [2.312, 1.174, 24.416], [10.009, 4.68, 24.476], [2.819, 10.069, 20.342], [6.093, 9.18, 14.92], [8.864, 6.425, 24.053], [6.2, 1.177, 22.954], [10.007, 1.17, 24.471], [8.863, 2.926, 24.058], [6.986, 3.806, 18.508], [2.359, 2.928, 22.463], [2.953, 2.702, 20.446], [7.442, 2.075, 15.227], [7.615, 2.925, 22.472], [1.186, 1.302, 20.796], [10.335, 2.928, 22.668], [6.424, 6.354, 18.865], [7.316, 8.669, 16.5], [10.329, 9.925, 22.655], [7.568, 8.174, 24.422], [10.426, 4.641, 19.316], [2.359, 9.922, 22.462], [2.364, 6.424, 22.463], [7.654, 3.039, 20.293], [2.541, 6.427, 20.289], [4.754, 1.179, 24.475], [7.755, 6.3, 20.374], [3.611, 6.424, 24.051], [7.729, 6.791, 16.146], [5.206, 8.088, 19.008], [5.027, 4.66, 18.781], [6.409, 8.178, 20.767], [3.656, 4.632, 20.321], [1.257, 8.205, 20.867], [0.95, 4.679, 22.948], [4.189, 0.369, 14.066], [2.316, 8.177, 24.42], [3.634, 3.393, 17.337], [3.115, 0.994, 16.391], [8.863, 9.924, 24.052], [7.565, 1.179, 24.43], [10.543, 8.319, 19.266], [8.937, 7.985, 20.384], [4.756, 4.67, 24.47], [0.949, 8.178, 22.945], [6.197, 8.176, 22.951], [0.953, 6.494, 18.953], [3.872, 6.449, 18.628], [3.712, 8.237, 20.397], [1.166, 4.801, 20.864], [9.469, 2.59, 19.342], [4.495, 10.135, 18.704], [5.488, 7.926, 16.989], [10.128, 10.281, 13.863], [8.26, 3.782, 16.103], [2.716, 9.995, 15.111], [4.378, 4.474, 13.996], [0.767, 9.635, 15.618], [1.343, 3.308, 18.738], [2.928, 8.756, 13.552], [3.832, 1.079, 21.105], [2.824, 10.053, 11.912], [5.613, 5.164, 16.725], [2.358, 3.85, 12.439], [8.894, 5.743, 18.423], [7.55, 5.15, 17.111], [10.902, 1.212, 18.998], [9.508, -0.063, 19.531], [4.495, 1.334, 17.826], [4.882, 2.556, 19.259], [1.897, 2.855, 16.787], [4.486, 6.822, 15.516], [2.624, 1.357, 18.838], [0.528, 1.531, 17.105], [0.502, 7.09, 16.016], [9.227, 1.15, 14.766], [5.498, 6.91, 13.706], [6.061, 1.411, 16.693], [8.112, 1.424, 10.509]]}, "run_times": ["melt and quench of 2 cells with the learned potential PET-MAD, 64 runs (171 atoms): 2,213 to 5,624 s each on 4 vCPUs (AMD EPYC, Intel Xeon).", "r²SCAN relaxation, 128 runs (171 atoms): 453 to 12,162 s each on 16 vCPUs (AMD EPYC, Intel Xeon).", "HSE06 single point, 4 runs (171 atoms): 829 to 1,451 s each on 16 vCPUs (Intel Xeon)."]}